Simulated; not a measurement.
{"formula": "TaMn2B4", "space_group": "Immm", "property": "pair of antisites", "of": {"defect": "Mn and Ta on each other's sites", "charge": 0}, "method": {"name": "r²SCAN supercell, relaxed in a fixed cell", "program": "dft", "known_error": "It wasn't checked against measurement; in our tests larger cells changed it by up to 0.52 eV, and may change it by more where the two atoms aren't neighbours or leave their sites."}, "notes": ["Two nearby atoms of unlike elements, from among B, Mn and Ta, were exchanged in a ferromagnetic supercell of 105 atoms that repeats every 9.5 Å, and all atoms were relaxed in the fixed cell.", "An element's sites are numbered in the order in which the structure lists them.", "The values leave out spin–orbit coupling.", "The remaining notes are on the crystal's structure and ground state.", "r²SCAN can give a metal moments that are too large, or that the real one lacks, and can choose the wrong order."], "structure": {"cell": {"a": 3.022, "b": 3.158, "c": 12.926}, "sites": [["Ta", "2a", 0, 0, 0], ["Mn", "4j", 0.5, 0, 0.1877], ["B", "4i", 0, 0, 0.4289], ["B", "4j", 0.5, 0, 0.3549]], "relaxed_in": "r²SCAN", "starting_structure": "a calculated one from the Materials Project"}, "values": {"energy_to_exchange_two_nearby_atoms_eV": 1.84}, "ground_state": {"method": "r²SCAN", "program": "dft", "energy_above_hull_meV_per_atom": 0, "magnetic_order": "ferromagnetic"}, "notes_on_the_results": {"notes": ["The cheapest pair that stays exchanged is Mn–Ta (2.86 Å), whose exchange takes 1.84 eV.", "The mean distance to the atoms that were nearest to each site goes from 2.22 to 2.28 Å with Ta on Mn's site (7 B) and from 2.40 to 2.38 Å with Mn on Ta's site (12 B).", "The exchanged atoms' moments: Mn +3.0 μB, against +2.3 on its own site. Each is counted in a sphere whose size follows the atom's shortest bond, so part of a change can come from that. It changes the crystal's net moment by +1.66 μB.", "A learned potential (PET-OMat) gave DFT its first guesses, and found no other low minimum by pushing the atoms around this pair, leaving aside any in which it goes back. Also relaxed: B1–Mn (3.73 Å), 5.35 eV higher; B1–Mn (3.46 Å), 5.37 eV higher; B1–Mn (3.70 Å), 6.12 eV higher. Part of that comparison is only on the relaxation's coarser k-points. B1–Mn (2.18 Å), B1–Ta (2.37 Å), B2–Mn (2.25 Å) and B2–Ta (2.45 Å) don't count, since on relaxing one of the two atoms goes back to its own site. Further pairs were relaxed only with that potential, which puts B2–Mn (2.16 Å), B2–Ta (3.89 Å), B1–Ta (4.89 Å) and 2 more higher, though it can misrank them."]}, "run_times": {"this_property": ["The learned potential PET-OMat, relaxations of a supercell with an antisite pair, 2 runs (105 atoms): 50 s (6 defect positions) and 1.7 min (7 defect positions) on 16 vCPUs.", "r²SCAN relaxation in a fixed cell, 12 runs (105 atoms, 3×3×3 k-mesh, spin-polarised): from 2.4 min (5 steps) to 15 min (24 steps) on 16 vCPUs (AMD EPYC), summing to 76 min.", "r²SCAN single point, 17 runs (spin-polarised): from 54 s (7 atoms, 2,160 k-points) to 13 min (105 atoms, 144 k-points) on 16 vCPUs (AMD EPYC), summing to 64 min.", "r²SCAN single point (7 atoms, 405 k-points, spin-polarised): 10 s on 4 vCPUs (AMD EPYC).", "Together these used 38 vCPU-hours.", "Its runs, timed or not, include those on the perfect crystal."]}}